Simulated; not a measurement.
{"formula": "BaSrHfSnO6", "space_group": "F-43m", "property": "infrared spectrum", "method": {"name": "r²SCAN, from the harmonic vibrations at Γ and the Born charges", "program": "dft", "known_error": "In our tests of r²SCAN on 200 measured infrared and Raman lines of 41 crystals, half of the frequencies were within 1.6% and nine in ten within 7%, soft ones worst, but no intensity was compared with a measurement."}, "notes": ["By symmetry, the optical modes are A1 + E, seen in Raman spectra alone; 6T2, seen in both Raman and infrared spectra; and 2T1, seen in neither.", "Only a few kinds of bond are examined in naming a mode's motion, so it may also stretch others.", "The lines are at their harmonic, transverse frequencies, and a negative one is imaginary. Stability away from Γ wasn't calculated. Intensities are areas, averaged over directions and for a mole of the formula as it's written. A relative one has the largest as 100, and is null where symmetry forbids the line. Only the main shares of the kinetic energy are given.", "The values leave out spin–orbit coupling.", "The remaining notes are on the crystal's structure and ground state.", "The gap in r²SCAN is typically 20 to 30% too narrow, by our tests."], "caution": "Some of these results are doubtful; see the notes after them.", "values": {"infrared_active_lines": 6, "strongest_line_cm-1": null, "as_calculated_for_the_unstable_structure": {"strongest_line_cm-1": 617, "its_intensity_km_per_mol": 3581, "total_intensity_km_per_mol": 9321, "highest_polar_longitudinal_frequency_cm-1": 737, "lines": [{"frequency_cm-1": -106, "symmetry": "T1", "relative_intensity": null, "raman_active": false, "kinetic_energy": "O 100%"}, {"frequency_cm-1": 68, "symmetry": "T2", "relative_intensity": 27, "raman_active": true, "kinetic_energy": "Sr 79%"}, {"frequency_cm-1": 124, "symmetry": "T2", "relative_intensity": 9, "raman_active": true, "kinetic_energy": "Ba 77%"}, {"frequency_cm-1": 223, "symmetry": "T2", "relative_intensity": 78, "raman_active": true, "kinetic_energy": "Hf 51%, O 43%"}, {"frequency_cm-1": 229, "symmetry": "T1", "relative_intensity": null, "raman_active": false, "kinetic_energy": "O 100%"}, {"frequency_cm-1": 275, "symmetry": "T2", "relative_intensity": 44, "raman_active": true, "kinetic_energy": "Sn 67%, O 25%"}, {"frequency_cm-1": 379, "symmetry": "T2", "relative_intensity": 2, "raman_active": true, "kinetic_energy": "O 99%"}, {"frequency_cm-1": 585, "symmetry": "E", "relative_intensity": null, "raman_active": true, "kinetic_energy": "O 100%", "motion": "stretches Hf–O and Sn–O"}, {"frequency_cm-1": 617, "symmetry": "T2", "relative_intensity": 100, "raman_active": true, "kinetic_energy": "O 97%", "motion": "stretches Sn–O and Hf–O"}, {"frequency_cm-1": 816, "symmetry": "A1", "relative_intensity": null, "raman_active": true, "kinetic_energy": "O 100%", "motion": "stretches Hf–O and Sn–O"}]}}, "structure": {"cell": {"a": 8.242}, "sites": [["Ba", "4a", 0, 0, 0], ["Sr", "4b", 0.5, 0.5, 0.5], ["Hf", "4c", 0.25, 0.25, 0.25], ["Sn", "4d", 0.75, 0.75, 0.75], ["O", "24g", -0.0008, 0.25, 0.25]], "relaxed_in": "r²SCAN", "starting_structure": "a calculated one from the Materials Project"}, "ground_state": {"method": "r²SCAN", "program": "dft", "energy_above_hull_meV_per_atom": 19, "magnetic_order": "none"}, "notes_on_the_results": {"notes": ["No line or strength counts as a value, since the structure is unstable.", "The Born charges, as means over directions and each element's atoms, are 2.72 for Ba, 2.58 for Sr, 5.38 for Hf, 4.59 for Sn and −2.55 for O. A line's dipole needn't follow from the mean Born charges, since their principal values run from −3.78 to −1.82 for O. A flat surface's strongest phonon polariton, at which the permittivity is −1, lies at 709 cm⁻¹.", "An imaginary frequency means that in r²SCAN the crystal would distort along that vibration. Moving the atoms along the vibration at 106i cm⁻¹ would lower the space group to I-4, R3 or Cm, or further, depending on how its components are combined."]}, "run_times": {"this_property": ["r²SCAN DFPT Γ-point phonons, permittivity and Born charges with their ground state (10 atoms, 4×4×4 k-mesh, further k-points of its own for the field's response): 55 s on 4 vCPUs (Intel Xeon)."]}}